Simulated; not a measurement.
{"formula": "CuFe2O4", "space_group": "Imma", "property": "electric field gradients and quadrupole couplings", "method": {"name": "r²SCAN+U (U = 3 eV on Cu and 2.5 eV on Fe)", "program": "dft", "known_error": "In our tests on 74 crystals, none a known magnet or with a U, 83 quadrupole couplings lay typically 10% from the measured ones, but small ones can be far off, and in four salts with nearly degenerate d orbitals Fe's Mössbauer splittings were mostly 1.6 to 3 times too large."}, "notes": ["The gradients are for atoms at rest. Vzz is the tensor's principal value of largest size. A coupling is the size of eQVzz/h, for the isotope's tabulated quadrupole moment Q (Stone, IAEA, INDC(NDS)-0833, 2021). A site's number counts its element's sites in the structure's order.", "The remaining notes are on the crystal's structure and ground state.", "In our tests on ten oxides and oxychlorides of divalent Cu, the gap in r²SCAN with a U missed measured ones by 0.4 eV on average, and was from 1.0 too narrow to 0.4 too wide.", "r²SCAN+U can choose the wrong magnetic order, or give one to a crystal that really has none.", "Where Cu is beyond divalent, the gap and the moments can be false: r²SCAN with a U gave both to LaCuO₃, whose films are paramagnetic metals (Wang et al., arXiv:2504.07369, 2025)."], "caution": "Some of these results are doubtful; see the notes after them.", "values": {"sites": {"Cu": {"Vzz_1e21_V_per_m2": -18.5, "asymmetry": 0.04, "isotope": "63Cu", "quadrupole_coupling_size_MHz": 98.5, "highest_NQR_line_MHz": 49.3}, "Fe1": {"Vzz_1e21_V_per_m2": 3.15, "asymmetry": 0.44}, "Fe2": {"Vzz_1e21_V_per_m2": 1.85, "asymmetry": 0.64}, "O1": {"Vzz_1e21_V_per_m2": 2.46, "asymmetry": 0.37, "isotope": "17O", "quadrupole_coupling_size_MHz": 1.52, "highest_NQR_line_MHz": 0.445}, "O2": {"Vzz_1e21_V_per_m2": 4.09, "asymmetry": 0.91, "isotope": "17O", "quadrupole_coupling_size_MHz": 2.53, "highest_NQR_line_MHz": 0.68}}}, "structure": {"cell": {"a": 5.776, "b": 5.831, "c": 8.825}, "sites": [["Cu", "4c", 0.25, 0.25, 0.25], ["Fe", "4a", 0, 0, 0], ["Fe", "4e", 0, 0.25, 0.6396], ["O", "8h", 0, 0.0187, 0.2334], ["O", "8i", 0.2368, 0.25, 0.9842]], "relaxed_in": "r²SCAN+U (U = 3 eV on Cu and 2.5 eV on Fe)", "starting_structure": "a calculated one from the Open Quantum Materials Database"}, "ground_state": {"method": "r²SCAN+U", "program": "dft", "energy_above_hull_meV_per_atom": 33, "magnetic_order": "ferrimagnetic"}, "notes_on_the_results": {"notes": ["Among the atoms of Cu, Vzz lies along 2 different directions.", "By Löwdin's projections, Cu's d orbitals hold 9.26 electrons, and dxy + dx²−y² − (dxz + dyz)/2 − dz² is −0.66, with z along the axis of Vzz. These counts move charge from anions to cations, so they compare only between sites with like neighbours, and to about 0.03 electron. A positive imbalance makes Vzz more positive, but uneven p orbitals, which aren't counted, often outweigh it.", "The gradients are those of the magnetic state, whose order, uneven filling of the orbitals or slight distortion can give a site a gradient or an asymmetry that the structure's symmetry forbids. Where it makes a site's atoms differ, the largest is given. Vzz runs from −18.5 to −17.5 at Cu. An NQR line leaves out the hyperfine field of that order, which would split it.", "Where the asymmetry is near 1, Vzz's sign and axis say little.", "The remaining notes are on the crystal's structure and ground state.", "In its magnetic order, a distortion strains the crystal by up to 0.2%, which is averaged out in the structure that is given.", "The electrons with a U may settle in several states, and this is the lowest that a search found in this cell."]}, "run_times": {"this_property": ["r²SCAN+U single point with electric field gradients (14 atoms, 245 k-points, spin-polarised): 27 s on 16 vCPUs (AMD EPYC).", "r²SCAN+U single point (14 atoms, 245 k-points, spin-polarised): 31 s on 16 vCPUs (AMD EPYC).", "Together these used 15 vCPU-minutes."]}}